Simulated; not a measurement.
{"formula": "Pd3Au2Bi2", "space_group": "C2/m", "property": "Bader charges", "method": {"name": "r²SCAN, with Bader's analysis of the density", "program": "our DFT code", "known_error": "In our tests on over 100 crystals, our DFT code's and VASP's mean charges of an element differed by 0.01 e in the median, and by about 0.3 e at most, in perchlorates, where our DFT code's match a calculation with all the electrons."}, "notes": ["A Bader charge is not an oxidation state: in a salt it's usually smaller, and in an alloy it also counts how the atoms share the space.", "Our own script averages the atoms' charges, and gives any maximum of the density on a bond between two like atoms of a non-metal or metalloid to those atoms.", "Electrons between the atoms, as in an electride, count as an atom's unless the density has a maximum there.", "The values leave out spin–orbit coupling."], "values": {"mean_charges_e": {"Pd": -0.24, "Au": -0.28, "Bi": 0.64}, "mean_basin_volumes_Å3": {"Pd": 17.3, "Au": 20.7, "Bi": 20.8}}, "structure": {"cell": {"a": 8.997, "b": 4.428, "c": 6.985, "beta": 104.05}, "sites": [["Pd", "2a", 0, 0, 0], ["Pd", "4i", 0.2796, 0, 0.83], ["Au", "4i", 0.1445, 0, 0.4184], ["Bi", "4i", 0.4168, 0, 0.2294]], "relaxed_in": "r²SCAN", "starting_structure": "a calculated one from the Alexandria database"}, "ground_state": {"method": "r²SCAN", "program": "our DFT code", "energy_above_hull_meV_per_atom": 75, "magnetic_order": "none"}, "notes_on_the_results": {"notes": ["The remaining notes are on the crystal's structure and ground state.", "The crystal's relaxation began in space group P-1 with 7 atoms in the primitive cell, and ended within 0.03 Å of the higher symmetry of space group C2/m."]}, "run_times": {"this_property": ["Our DFT code, r²SCAN single point with Bader charges (7 atoms, 720 k-points): 20 s on 16 vCPUs (AMD EPYC)."]}}